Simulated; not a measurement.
{"formula": "Mg2PSe", "space_group": "Cmmm", "property": "band gap", "method": {"name": "HSE06, without phonons or spin–orbit coupling, but for the values that name the coupling", "program": "dft", "known_error": "In our tests on 150 semiconductors to which it gave 1 to 4 eV, HSE06 missed the measured gap by 0.3 eV on average, and was up to about 1 eV too narrow in ionic ones."}, "notes": ["HSE06's band edges were sought on its k-mesh, at points where the ground state's bands lie at or near their edges, and where its own levels pointed to a narrower gap. So a place that symmetry doesn't fix is usually taken from those bands, and is only rough.", "Coordinates of k are in the reciprocal axes of the conventional cell."], "structure": {"cell": {"a": 7.556, "b": 10.117, "c": 4.446}, "sites": [["Mg", "4e", 0.25, 0.25, 0], ["Mg", "4h", 0.2145, 0, 0.5], ["P", "4g", 0.3553, 0, 0], ["Se", "4j", 0, 0.2025, 0.5]], "relaxed_in": "r²SCAN", "starting_structure": "a calculated one from the Alexandria database"}, "values": {"band_gap_eV": 1.93, "gap_type": "indirect", "valence_top_at": "Γ", "conduction_bottom_at": "near k = (0.34, 0, 0)", "least_direct_gap_eV": 1.96, "least_direct_gap_at": "near k = (0.41, 0, 0)", "band_gap_with_spin_orbit_eV": 1.93}, "ground_state": {"method": "r²SCAN", "program": "dft", "energy_above_hull_meV_per_atom": 108, "band_gap_eV": 1.65, "magnetic_order": "none"}, "notes_on_the_results": {"notes": ["At their nearest, the two edges' k-points lie 0.29 Å⁻¹ apart.", "Spin–orbit coupling doesn't change the gap in r²SCAN on this structure, and so is taken not to change HSE06's."]}, "run_times": {"this_property": ["HSE06 single point with band energies (8 atoms, 54 k-points, bands at 7 k-points): 18 s on 16 vCPUs (Intel Xeon).", "r²SCAN+SOC single point with band energies (8 atoms, 54 k-points, with a search for the band edges over many further k-points): 14 s on 16 vCPUs (Intel Xeon).", "Together these used 8.5 vCPU-minutes.", "Of these, the runs added for a study of the band edges with spin–orbit coupling (methods run: r²SCAN+SOC) used 3.7 vCPU-minutes.", "A calculation may also rest on runs that weren't added for it."]}}